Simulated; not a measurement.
{"formula": "NaLiUCl6", "space_group": "P-31c", "property": "magnetic ground state among collinear orders", "method": {"name": "r²SCAN+U (U = 1 eV on uranium)", "program": "dft", "known_error": "On oxides and halides of Ce and uranium we have tested it on only two measured magnets, which are too few to give its error."}, "notes": ["The moments are spins alone, and a site's is that within a sphere whose radius is about 0.4 of its atom's shortest bond.", "The values with spin–orbit coupling rest on a further run, with no atom moved and the spins started along c. All the others leave it out. A small change in an actinide's spin doesn't show that the coupling matters little.", "The moments on uranium are the spins alone, without the orbital moment, which opposes the spin and is usually as large or larger. The real moments on uranium, and their order, may be quite different, or they may vanish.", "In our tests on UO₂, CeO₂ and CeF₃, the gap in r²SCAN+U was about 1 to 3 eV too narrow (against the measured gaps in Chen and Kaltsoyannis, J. Phys. Chem. C 126, 11426, 2022; Lukens et al., Chemical Science, 2023; and Itoh et al., Journal of Luminescence, 2009).", "With spin–orbit coupling a gap in r²SCAN+U is usually too narrow, so it needn't be nearer the real one than the gap without."], "caution": "Some of these results are doubtful; see the notes after them.", "structure": {"cell": {"a": 6.629, "c": 12.454}, "sites": [["Na", "2b", 0, 0, 0], ["Li", "2c", "1/3", "2/3", 0.25], ["U", "2d", "2/3", "1/3", 0.25], ["Cl", "12i", 0.0052, 0.3542, 0.1305]], "relaxed_in": "r²SCAN+U (U = 1 eV on uranium)", "starting_structure": "a calculated one from the Alexandria database"}, "values": {"magnetic_order": "ferromagnetic", "kind_of_order_is_decided_in_this_method": false, "net_moment_μB_per_formula_unit": 2.0, "magnetisation_T": 0.098, "site_moments_μB": {"U": 1.89}, "with_spin_orbit": {"sizes_of_spin_moments_μB": {"U": 1.77}, "net_spin_moment_μB_per_formula_unit": 1.9}, "without_it_on_the_same_k_points": {"sizes_of_spin_moments_μB": {"U": 1.89}, "net_spin_moment_μB_per_formula_unit": 2.0}, "list_of_orders": [{"order": "spins opposed in none of the U–U pairs at 6.63 Å and all at 7.31 Å", "energy_meV_per_magnetic_atom": 0.0}, {"order": "spins opposed in none of the U–U pairs at 6.63 Å and half at 7.31 Å", "energy_meV_per_magnetic_atom": 0.0}, {"order": "parallel spins", "energy_meV_per_magnetic_atom": 0}, {"order": "spins opposed in 2/3 of the U–U pairs at 6.63 Å and 2/3 at 7.31 Å", "energy_meV_per_magnetic_atom": 0.1}]}, "ground_state": {"method": "r²SCAN+U", "program": "dft", "energy_above_hull_meV_per_atom": 0}, "notes_on_the_results": {"notes": ["By their coarse meshes of k-points, the list's energies can be several meV off.", "The lowest orders that were compared lie within 1 meV per magnetic atom of each other, so in this method the crystal would order only below about 10 K, if at all, unless other pairs of spins couple more strongly.", "The magnetic order is undecided, since the lowest states are too close to rank with confidence. One of them has opposed spins and no net moment, and the values are for another.", "This is the lowest state found from seven collinear starts. The list's distances and energies, per U, are from rougher runs with fewer k-points, on the structure relaxed from parallel spins. With the full k-points, and relaxed only where that promised a gain, the best other state lies within 0.1 meV per U of it. The list leaves out further states, from +0.1 up.", "The electrons with a U may settle in several states, and this is the lowest that a search found in this cell."]}}